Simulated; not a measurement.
{"material": "Fm-3m TiC(100) on P6₃/mmc Er(0001)", "family": "joints between two conductors", "design": {"substrate": "Er", "film": "TiC", "fit": 1}, "method": "One abrupt interface between two stoichiometric slabs in vacuum, at 0 K, with the film strained to the substrate. Indices are on the axes of each space group's standard setting. Each crystal was relaxed beforehand in r²SCAN+rVV10 in VASP. The learned potential PET-MAD ranked its faces and endings, and with D3 chose the arrangement, and but for magnetic metals and some other magnets set the film's thinning and inner displacements and each slab's far face, which DFT holds as they are. r²SCAN+rVV10 in our DFT code (PAW, 480 eV, dipole correction) relaxed up to 6 Å on each side of the interface, and the same atoms of each slab alone, for up to three pairs of endings. The values are those of the pair with the highest work of separation less the cost of its two cuts, which is the potential's less what the bare slabs gain in DFT.", "check_against_measurements": {"summary": "The works were compared with published values for 30 pairs. The 6 pairs of solid elements, whose values rest on estimated surface energies, were 0.27 J/m² off (root mean square), but the 24 of a metal on a carbide, nitride or boride, mostly measured as liquid drops and then raised by 28% (the median by which the solid metals' calculated surface energies exceed their liquids' measured surface tensions), were 1.3 J/m² too high on average, and their differences hardly beat predicting none (1.15 against 1.26 J/m²). The work functions of 41 faces, nearly all of elements, were 0.31 eV off, and 0.11 eV too low on average. Works between other compounds, and the distance, are unchecked. About a fifth of the library was added after this comparison: most of its magnets, ordered alloys and semimetals, every crystal of over 24 atoms, and those with Pr, Nd or a noble gas.", "properties": {"work of separation": {"bar": "missed, with an error in a change of 1.18 J/m², against a bar of 0.45 and 1.44 for predicting no change", "least_change_taken_as_resolved": "1.45 J/m²"}, "contact potential": {"bar": "missed, with an error in a change of 0.41 eV, against a bar of 0.30 and 0.82 for predicting no change", "least_change_taken_as_resolved": "0.45 eV"}}}, "warnings": ["The 4f electrons of Er are held in the core, as for a trivalent atom, by pslibrary's PAW files with an added f projector that was set by agreement with VASP.", "Nothing tests how far the two crystals would react in time, or whether this interface could be grown. Other faces, endings or oxygen contents can give very different values."], "caution": "Some of these results are doubtful; see the notes after them.", "substrate": {"formula": "Er", "space_group": "P6_3/mmc", "lattice_lengths_A": [3.568, 3.568, 5.516], "face": "(0001)", "cells_in_the_ending": 1, "outer_planes_before_relaxing": "Er, Er at 2.8 Å", "bare_work_function_eV": 3.39}, "film": {"formula": "TiC", "space_group": "Fm-3m", "lattice_lengths_A": [4.326, 4.326, 4.326], "face": "(100)", "cells_in_the_ending": 1, "outer_planes_before_relaxing": "TiC, TiC at 2.2 Å", "on_the_relaxed_bare_face": "each element's outermost atom lies at a depth of 0.0 Å for C and 0.1 Å for Ti", "note": "The lattice lengths are the unstrained crystal's, and the bare levels the strained film's.", "bare_work_function_eV": 4.58}, "fit": "6 cells of TiC(100) on 5 of Er(0001), with [01-1] along [1-100], in 55.1 Å² and 97 atoms; the film is strained by +1.0% and −2.8% in the plane and +0.6% along its normal", "values": {"work_of_separation_J_per_m2": 3.01, "shortest_distance_across_A": 2.39, "contact_potential_eV": 1.19}, "standard_errors": {}, "definitions": {"work_of_separation_J_per_m2": "The energy to part the interface into two relaxed slabs, with the film still strained.", "shortest_distance_across_A": "The shortest distance between an atom of the substrate and one of the film.", "contact_potential_eV": "The film's work function less the substrate's, on the bare faces that join."}, "search": ["the learned potential PET-MAD, with D3's dispersion, relaxed 32 placings, and has a work of separation of 3.15 J/m² for this one", "Er ends, before relaxing and in one cell of its face, in Er, Er at 2.8 Å", "TiC ends, before relaxing and in one cell of its face, in TiC, TiC at 2.2 Å", "the potential has no spin, and was given Y in place of Er"], "other_endings": [], "bonding": "shortest distance across 2.39 Å (C–Er, the film's atom first); contacts within 1.17 times their covalent radii and 0.7 Å of both atoms' shortest: C–Er 12.7 per nm² at 2.39–3.08 Å, Ti–Er 10.9 per nm² at 2.97–3.09 Å", "structure": {"cell_A": [[0.0, 6.181, 0.0], [-8.921, -3.09, 0.0], [0.0, 0.0, 38.4]], "symbols": "Er Er Er Er Er Er Er Er Er Er Er Er Er Er Er Er Er Er Er Er Er Er Er Er Er Ti C Ti C Ti C Ti C Ti C Ti C Ti C Ti C Ti C Ti C Ti C Ti C Ti C Ti C Ti C Ti C Ti C Ti C Ti C Ti C Ti C Ti C Ti C Ti C Ti C Ti C Ti C Ti C Ti C Ti C Ti C Ti C Ti C Ti C Ti C Ti C", "substrate_atoms": 25, "positions_from_the_learned_potential_A": [[-5.35, 1.02, 6.8], [-7.14, 2.06, 9.58], [-5.35, 1.03, 12.47], [-7.12, 2.07, 15.36], [-5.26, 1.0, 18.25], [-1.78, 1.02, 6.8], [-3.57, 2.06, 9.58], [-1.78, 1.03, 12.47], [-3.55, 2.07, 15.36], [-1.72, 1.01, 18.26], [-3.57, 4.11, 6.8], [-5.35, -1.03, 9.58], [-3.57, 4.12, 12.47], [-5.36, -1.02, 15.36], [-3.64, 4.09, 18.25], [-7.14, -2.07, 6.8], [-8.92, -1.03, 9.58], [-7.14, -2.06, 12.47], [-8.92, -1.03, 15.35], [-7.2, -2.08, 18.26], [-8.92, 1.02, 6.8], [-1.78, 5.15, 9.58], [0.0, 4.12, 12.47], [-1.79, 5.16, 15.36], [-8.91, 1.0, 18.22], [-4.48, 4.06, 31.49], [-3.0, 2.52, 31.6], [-3.0, 2.52, 29.39], [-4.48, 4.06, 29.41], [-4.48, 4.07, 27.24], [-3.0, 2.52, 27.25], [-3.0, 2.52, 25.09], [-4.48, 4.07, 25.07], [-4.48, 4.07, 22.94], [-2.99, 2.52, 22.89], [-3.0, 2.51, 20.87], [-4.49, 4.07, 20.64], [-4.48, 0.97, 31.49], [-3.0, -0.57, 31.6], [-3.0, -0.57, 29.39], [-4.48, 0.97, 29.41], [-4.48, 0.98, 27.24], [-3.0, -0.57, 27.25], [-3.0, -0.57, 25.09], [-4.48, 0.97, 25.07], [-4.49, 0.98, 22.94], [-2.99, -0.57, 22.89], [-3.0, -0.56, 20.87], [-4.48, 0.98, 20.65], [-7.46, -2.12, 31.49], [-5.97, 2.52, 31.6], [-5.97, 2.52, 29.39], [-7.46, -2.12, 29.41], [-7.46, -2.11, 27.24], [-5.97, 2.52, 27.25], [-5.97, 2.52, 25.09], [-7.46, -2.12, 25.07], [-7.46, -2.11, 22.94], [-5.97, 2.52, 22.89], [-5.97, 2.53, 20.87], [-7.46, -2.11, 20.68], [-7.46, 0.97, 31.49], [-5.97, -0.57, 31.6], [-5.97, -0.57, 29.39], [-7.46, 0.97, 29.41], [-7.46, 0.98, 27.24], [-5.97, -0.57, 27.25], [-5.97, -0.57, 25.09], [-7.46, 0.97, 25.06], [-7.46, 0.98, 22.95], [-5.97, -0.57, 22.89], [-5.96, -0.57, 20.87], [-7.45, 0.98, 20.48], [-1.51, 0.97, 31.49], [-0.02, 5.61, 31.6], [-0.02, 5.61, 29.39], [-1.51, 0.97, 29.41], [-1.51, 0.98, 27.24], [-0.02, 5.61, 27.25], [-0.02, 5.62, 25.09], [-1.51, 0.97, 25.07], [-1.51, 0.98, 22.94], [-0.02, 5.6, 22.88], [-0.02, 5.63, 20.86], [-1.51, 0.98, 20.69], [-1.51, 4.06, 31.49], [-0.02, 2.52, 31.6], [-0.02, 2.52, 29.39], [-1.51, 4.06, 29.41], [-1.51, 4.07, 27.24], [-0.02, 2.52, 27.25], [-0.02, 2.52, 25.09], [-1.51, 4.06, 25.06], [-1.51, 4.07, 22.96], [-0.02, 2.53, 22.88], [-0.02, 2.51, 20.85], [-1.52, 4.07, 20.46]], "relaxed_positions_A": [[-5.35, 1.02, 6.8], [-7.14, 2.06, 9.58], [-5.35, 1.03, 12.47], [-7.12, 2.11, 15.23], [-5.21, 0.99, 18.12], [-1.78, 1.02, 6.8], [-3.57, 2.06, 9.58], [-1.78, 1.03, 12.47], [-3.56, 2.11, 15.25], [-1.72, 1.01, 18.15], [-3.57, 4.11, 6.8], [-5.35, -1.03, 9.58], [-3.57, 4.12, 12.47], [-5.37, -0.98, 15.25], [-3.69, 4.08, 18.12], [-7.14, -2.07, 6.8], [-8.92, -1.03, 9.58], [-7.14, -2.06, 12.47], [-8.92, -0.98, 15.26], [-7.19, -2.08, 18.15], [-8.92, 1.02, 6.8], [-1.78, 5.15, 9.58], [0.0, 4.12, 12.47], [-1.79, 5.19, 15.23], [-8.9, 1.0, 18.14], [-4.48, 4.05, 31.34], [-3.0, 2.51, 31.44], [-3.0, 2.51, 29.24], [-4.48, 4.05, 29.26], [-4.48, 4.05, 27.09], [-3.0, 2.51, 27.09], [-3.0, 2.5, 24.93], [-4.49, 4.05, 24.91], [-4.48, 4.05, 22.78], [-3.0, 2.52, 22.73], [-3.0, 2.5, 20.67], [-4.5, 4.05, 20.44], [-4.48, 0.96, 31.34], [-3.0, -0.58, 31.44], [-3.0, -0.58, 29.24], [-4.48, 0.96, 29.26], [-4.48, 0.96, 27.09], [-3.0, -0.58, 27.09], [-3.0, -0.58, 24.93], [-4.48, 0.96, 24.91], [-4.49, 0.96, 22.78], [-2.99, -0.59, 22.72], [-2.99, -0.57, 20.67], [-4.47, 0.96, 20.46], [-7.46, -2.13, 31.34], [-5.97, 2.51, 31.44], [-5.97, 2.51, 29.24], [-7.46, -2.13, 29.26], [-7.46, -2.13, 27.09], [-5.97, 2.51, 27.09], [-5.97, 2.51, 24.93], [-7.46, -2.13, 24.92], [-7.45, -2.13, 22.78], [-5.97, 2.5, 22.72], [-5.97, 2.52, 20.67], [-7.46, -2.13, 20.53], [-7.46, 0.96, 31.34], [-5.97, -0.58, 31.44], [-5.97, -0.58, 29.24], [-7.46, 0.96, 29.26], [-7.46, 0.96, 27.09], [-5.97, -0.58, 27.09], [-5.97, -0.59, 24.93], [-7.45, 0.96, 24.9], [-7.46, 0.96, 22.8], [-5.97, -0.58, 22.73], [-5.97, -0.59, 20.67], [-7.45, 0.96, 20.32], [-1.51, 0.96, 31.34], [-0.02, 5.6, 31.44], [-0.02, 5.6, 29.24], [-1.51, 0.96, 29.26], [-1.51, 0.96, 27.09], [-0.02, 5.6, 27.09], [-0.02, 5.61, 24.94], [-1.51, 0.96, 24.92], [-1.52, 0.96, 22.78], [-0.02, 5.59, 22.72], [-0.02, 5.63, 20.68], [-1.51, 0.96, 20.53], [-1.51, 4.05, 31.34], [-0.02, 2.51, 31.44], [-0.02, 2.51, 29.24], [-1.51, 4.05, 29.26], [-1.51, 4.05, 27.09], [-0.02, 2.51, 27.09], [-0.02, 2.5, 24.94], [-1.51, 4.05, 24.9], [-1.51, 4.05, 22.81], [-0.02, 2.52, 22.73], [-0.02, 2.48, 20.68], [-1.52, 4.05, 20.3]], "largest_force_eV_per_A": 0.018}, "notes_on_the_results": {"known_limit": "Where our DFT code holds a lanthanide's 4f shell in the core, it uses pslibrary's PAW files with an added f projector. That projector was set by agreement with VASP, so a repeat in VASP isn't wholly independent. "}, "run_times": ["structure search with the learned potential PET-MAD and D3 (97 atoms): 120 s on 16 vCPUs (AMD EPYC).", "r²SCAN+rVV10 relaxation of a slab in our DFT code, 3 runs (25 to 97 atoms): 53 to 335 s each on 16 vCPUs (AMD EPYC).", "r²SCAN+rVV10 single point of a slab in our DFT code, 3 runs (25 to 97 atoms): 43 to 196 s each on 16 vCPUs (AMD EPYC)."]}